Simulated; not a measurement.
{"formula": "Ca3Ir2C", "space_group": "C2/c", "property": "orbital make-up of the electronic states", "method": {"name": "r²SCAN, with Löwdin's projections of the states", "program": "our DFT code", "known_error": "In our tests on 61 crystals, our DFT code and VASP agreed within 0.05 eV on a centre and 1 point on a share nine times in ten, but another choice of orbitals often changes a share by 10 to 60% of itself, and typically moves a centre by 0.1 eV, or by 0.3 for an early metal's d and 0.7 for a metal's p."}, "notes": ["Our DFT code projects the states on free atoms' orbitals, made orthogonal by Löwdin's method, and our own script averages over energy, so counts and shares are approximate.", "A shell's centre is the mean energy of the middle 80% of its filled states, over all its element's atoms, and its marks are the means around their 10% and 90% points. Its count includes its share of the bonds, so a formally empty shell has one too.", "Energies are from the Fermi level, and states are counted down to −12 eV, or −17 for C 2p. A shell may have gaps between its marks, so its centre is a mean and needn't be a level. Weight in a distant band can pull a mark far out, and the centre too.", "Densities of states are of both spins, and are converged to about 5%, except beside narrow peaks and in dips. Those at the Fermi level are averaged over about 0.1 eV, so beside a steep edge they take in its tail.", "The rest of the states lies in shells that aren't named, such as most elements' outer s, or in no orbital, as between the atoms. Most metals' empty p shells aren't projected on, so their neighbours' counts and shares take in part of that weight.", "The empty d shell of Ca is projected on for the shares, and not for the counts.", "The d shell of Ca is wide enough to take in part of the neighbours' states, so its weight at the Fermi level can be too high.", "These states are calculated without spin–orbit coupling, which would split Ir 5d."], "values": {"filled_shells": {"Ir 5d": {"electrons_per_atom": 8.3, "centre_eV": -2.69, "lower_mark_eV": -5.1, "upper_mark_eV": -1.4}, "C 2p": {"electrons_per_atom": 3.4, "centre_eV": -4.37, "lower_mark_eV": -6.3, "upper_mark_eV": -0.8}}, "states_at_the_fermi_level_per_eV_per_atom": 0.53, "mean_states_per_eV_per_atom_in_ranges_from_the_fermi_level": {"−1.5 to 0 eV": 0.43, "−0.3 to 0 eV": 0.55, "0 to 0.3 eV": 0.45, "0 to 1.5 eV": 0.46}, "shares_at_the_fermi_level_percent": {"Ca 3d": 28, "Ir 5d": 25, "C 2p": 17, "the rest": 30}, "states_at_the_fermi_level_per_eV_per_atom_of_its_element": {"Ca 3d": 0.29, "Ir 5d": 0.4, "C 2p": 0.56}}, "structure": {"cell": {"a": 8.985, "b": 8.305, "c": 7.052, "beta": 103.4}, "sites": [["Ca", "4e", 0, 0.1099, 0.25], ["Ca", "8f", 0.1728, 0.4304, 0.9812], ["Ir", "8f", 0.1664, 0.2281, 0.6305], ["C", "4e", 0, 0.7855, 0.25]], "relaxed_in": "r²SCAN", "starting_structure": "a calculated one from the Alexandria database"}, "ground_state": {"method": "r²SCAN", "program": "our DFT code", "energy_above_hull_meV_per_atom": 0, "magnetic_order": "none"}, "notes_on_the_results": {"notes": ["Within 1.5 eV of the Fermi level the density of states, per eV and atom and averaged over about 0.1 eV, is highest (0.72) at +1.45 eV. Within 1.5 eV of the Fermi level it is lowest (0.24) at +0.80 eV."]}, "run_times": {"this_property": ["Our DFT code, r²SCAN single point with density of states, 2 runs (12 atoms, 180 k-points, 1,210-point k-mesh for the density of states): 38 to 41 s each on 16 vCPUs (AMD EPYC).", "Of these, the runs added for the analysis of the shells (methods run: r²SCAN) used 10 vCPU-minutes.", "Of these, the runs added for the analysis of the Fermi level (methods run: r²SCAN) used 11 vCPU-minutes.", "A calculation may also rest on runs that weren't added for it."]}}